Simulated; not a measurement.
{"formula": "ZrNi4In", "space_group": "F-43m", "property": "optical response and colour of a metal", "method": {"name": "r²SCAN", "program": "dft", "known_error": "In our tests on 21 metals, its reflectance near 633 nm missed the measured one by 4 percentage points in the median, but by 19 to 28 in copper, TiN and AuAl₂, and in an earlier test by 38 in VN."}, "notes": ["The spectrum is that of independent particles, without local fields or spin–orbit coupling. The free electrons' damping isn't calculated, but taken as 0.1 eV. The transitions between bands are smeared by 0.1 eV, and their lifetimes, which would smooth peaks and dips, are left out.", "A reflectance is a flat surface's at normal incidence, and the colour is that of its mirror reflection in daylight. They and ε are means over polarisations. The film is free-standing and has that mean ε, and the sunlight is AM1.5G. The sphere is far smaller than the wavelength, and a value for a range is a mean over photon energy. The dip is the lowest clear local minimum from 390 to 750 nm, and its place is only rough.", "These are the figures of the magnetic order that is given, and can change much with that order. The plasma energy and colour can be far off if the moments are false.", "The lowest plasmon is taken as the first energy at which ε₁ rises through zero with an ε₂ under 2, or under 5 if that zero is sharp. The strongest peak of energy loss can lie far higher. Over 8 eV ε₁ often grazes zero, so the plasmon can be many eV wide, and another zero could have counted. Its energy hasn't been tested against measurement."], "caution": "The crystal's structure or ground state is in some doubt; see the notes after the results.", "structure": {"cell": {"a": 6.862}, "sites": [["Zr", "4a", 0, 0, 0], ["Ni", "16e", 0.6248, 0.6248, 0.6248], ["In", "4c", 0.25, 0.25, 0.25]], "relaxed_in": "r²SCAN", "starting_structure": "a calculated one from the Materials Project"}, "values": {"unscreened_plasma_energy_of_free_electrons_eV": 3.09, "lowest_plasmon_eV": 14.29, "interband_onset_eV": null, "reflectance_percent": {"450 nm": 57, "550 nm": 54, "633 nm": 53, "650 nm": 56}, "permittivity_at_633_nm": {"ε1": -2.0, "ε2": 16}, "dip_in_reflectance": {"wavelength_nm": 600, "reflectance_percent": 49}, "interband_ε2": {"0.5 eV": 113, "0.75 eV": 51, "1 eV": 39, "1.25 eV": 39, "1.5 eV": 30, "2 eV": 16, "3 eV": 15, "5 eV": 8.8}, "plasmonic_quality_−ε1/ε2_at_633_nm": 0.13, "colour_CIELAB": {"L*": 78, "a*": -1, "b*": -3, "C*": 3}, "sunlight_absorbed_by_an_opaque_piece_percent": 39, "daylight_through_a_10_nm_film_percent": 23, "absorption_of_a_small_sphere_in_water_um2_per_um3": {"400 to 700 nm": 14, "700 to 1350 nm": 4.6}, "mean_interband_ε2_from_800_to_2500_nm": 46}, "ground_state": {"method": "r²SCAN", "program": "dft", "energy_above_hull_meV_per_atom": 0, "magnetic_order": "ferromagnetic", "kind_of_order_is_decided_in_this_method": false}, "notes_on_the_results": {"notes": ["The mean ε₁ first rises through zero at 2.02 eV, but with an ε₂ of 16 that is too damped to count as a plasmon. The lowest zero that is sharp, or has little loss, is the plasmon at 14.29 eV.", "The mean ε₂ of the transitions between bands is already over 1 at 0.3 eV, the lowest energy that is looked at, so no onset is given. A clear window, in which it stays under 1 just above the plasmon, is looked for only where the plasmon lies under 5 eV.", "Between 0.5 and 5 eV, a small sphere of it in water absorbs with its most prominent peak at 4.36 eV, where its cross-section for each volume is 47 μm² per μm³ and ε is −2.5 + 9.9i. By 5 eV that cross-section has risen further, to 60. The sphere's plasmon needs ε₁ near −3.5 and a small ε₂.", "The remaining notes are on the crystal's structure and ground state.", "The magnetic order is undecided, since the lowest states are too close to rank with confidence. DFT often gives a metal weak moments that the real one lacks, so this one's may not be real."]}, "run_times": {"this_property": ["r²SCAN single point with independent-particle optics (6 atoms, 10×10×10 k-mesh, 51 empty bands, spin-polarised): 7.4 min on 4 vCPUs (AMD EPYC)."]}}